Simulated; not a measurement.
{"formula": "Ge4SeS3", "space_group": "P-1", "property": "a dopant's or impurity's charge states, levels and formation energy", "of": {"defect": "Ru on Ge's site", "site": ["Ge", "2i", 0.3783, 0.2491, 0.8775]}, "series": ["Guests on Ge's site in Ge4SeS3 (P-1)", "Ru on Ge's site in different crystals"], "results": {"r²SCAN+rVV10": {"method": {"name": "r²SCAN+rVV10 supercell at one k-point, searched from several starting structures in PBEsol, corrected for its size, and set against HSE06's band edges, with the energies of the states that are stable or nearly so from a larger supercell of 144 atoms at four k-points", "program": "VASP 6.6.1 for the supercells and the alignment of the band edges, and our DFT code for the host's permittivities, gap in HSE06 and competing phases, with our own scripts for the search, the relaxations and the size correction", "known_error": "As it's run here, against 33 measured levels of 4d and 5d metals on a site (21 in Si or Ge), this method was 0.18 eV off on average, or 14% of the gap (35% at worst), and mostly too high, where guessing mid-gap is 26% off. Any that it didn't find in the gap (5) count as at its edge. That passed our mark. The tests of the method as it's run here weren't blind: the calculation, and our rules for which values count, were refined after results on those cases had been seen, though nothing was fitted to them. Formation energies were checked only for 8 interstitial 3d metals in Si, and were 0.43 eV (16%) from measured ones on average, and mostly too low.", "formation_energies": "They are VASP's, all raised by 0.01 eV, which is our DFT code's difference from it on single points at a charge of 0, each with its own elements. That is because VASP's PAW files here are lighter."}, "values": {"host_band_gap_in_HSE06_eV": 1.62, "stable_charges": [0, -1, -2], "transition_levels": [{"charges": "0/-1", "above_valence_band_eV": 1.01, "below_conduction_band_eV": 0.6}, {"charges": "-1/-2", "above_valence_band_eV": 1.2, "below_conduction_band_eV": 0.41}], "formation_energy_with_fermi_level_at_valence_band_top_eV": {"0": 0.57, "-2": 2.78}, "formation_energy_with_fermi_level_in_mid_gap_eV": 0.57, "growth_for_these_energies": {"chemical_potentials_from_elements_at_0_K_eV": {"Ru": 0.0, "Ge": 0.0}}, "unpaired_electrons": {"0": 0, "-1": 1, "-2": null}, "capture_of_a_carrier": {"check_of_the_relaxation_energy": {"method": "r²SCAN+rVV10 in VASP, on its own structures, corrected for each cell's size", "in_the_first_supercell_at_one_k_point_eV": 0.4, "in_144_atoms_with_four_k_points_eV": 0.38}, "charge_before": -1, "captures": "hole", "zero_phonon_line_eV": 1.01, "relaxation_energy_eV": 0.4, "mean_phonon_energy_meV": 20, "huang_rhys_factor": 20.0, "classical_barrier_to_nonradiative_capture_eV": 0.23, "emission_peak_if_radiative_eV": 0.61, "emission_width_at_300_K_eV": 0.35}}, "bader_charges": {"method": "Bader's partition of r²SCAN+rVV10's density in our DFT code, on VASP's structures and spins, in units of e. They are usually much smaller than formal charges.", "by_the_cell's_charge": {"0": {"guest": 0.47, "atom_that_it_replaces": 0.86, "nearest_neighbours": [{"element": "Ge", "count": 2, "mean_charge": 0.84, "in_the_perfect_crystal": 0.83}, {"element": "S", "count": 4, "mean_charge": -0.78, "in_the_perfect_crystal": -0.86}]}, "−1": {"guest": 0.34, "atom_that_it_replaces": 0.86, "nearest_neighbours": [{"element": "Ge", "count": 2, "mean_charge": 0.76, "in_the_perfect_crystal": 0.83}, {"element": "S", "count": 4, "mean_charge": -0.81, "in_the_perfect_crystal": -0.86}]}, "−2": {"guest": 0.2, "atom_that_it_replaces": 0.86, "nearest_neighbours": [{"element": "Ge", "count": 2, "mean_charge": 0.7, "in_the_perfect_crystal": 0.83}, {"element": "S", "count": 4, "mean_charge": -0.84, "in_the_perfect_crystal": -0.86}]}}}, "second_code": {"method": "Our DFT code repeated the stable states in r²SCAN+rVV10 as single points on VASP's structures and spins, with its own PAW files and its own energies of the elements. It then searched each for a lower electronic state, with the spin free and the atoms held. The structures, the band edges, any change in a larger supercell and any hydrogen-like estimate are taken from the first calculation, so those aren't checked.", "levels_above_valence_band": {"(0/−1)": {"VASP_eV": 1.01, "dft_eV": 1.02, "difference_as_percent_of_the_gap": 0.6}, "(−1/−2)": {"VASP_eV": 1.2, "dft_eV": 1.23, "difference_as_percent_of_the_gap": 1.7}}, "formation_energy_from_the_elements_in_mid_gap": {"VASP_eV": 0.56, "dft_eV": 0.57, "difference_as_percent": 1.2}, "search_by_charge": {"0": "It found no state more than 0.05 eV lower.", "−1": "It found no state more than 0.05 eV lower.", "−2": "It found no state more than 0.05 eV lower."}}, "g0w0": {"method": "Our DFT code ran G₀W₀ from r²SCAN, without spin–orbit coupling, on the host's own cell, with a k-mesh of 3×3×2, and on the defect's closed shells, with the supercell's 64 sites and one k-point. A closed shell's quasiparticle gives the level with the atoms held, and our own code corrects that for the cell's size, taking its charge as a point. VASP's energy of the relaxation that follows is added where an electron leaves, and subtracted where one arrives. A level that takes several electrons at once is the mean of its steps. These levels weren't converged in the cell's size or checked against measurements, and a d or f level can depend strongly on the functional from which G₀W₀ starts.", "host's_gap_eV": 1.77, "levels": {"(0/−1)": {"r²SCAN+rVV10's_level_as_percent_of_HSE06's_gap": 63, "G₀W₀'s_level_above_its_valence_band_eV": 1.21, "as_percent_of_its_gap": 68, "steps": [{"from_charge": 0, "to_charge": -1, "G₀W₀'s_level_with_the_atoms_held_eV": 1.54, "r²SCAN+rVV10's_relaxation_energy_eV": 0.3, "change_in_a_larger_supercell_eV": -0.03}]}, "(−1/−2)": {"r²SCAN+rVV10's_level_as_percent_of_HSE06's_gap": 74, "G₀W₀'s_level_above_its_valence_band_eV": 1.34, "as_percent_of_its_gap": 76, "steps": [{"from_charge": -2, "to_charge": -1, "G₀W₀'s_level_with_the_atoms_held_eV": 1.09, "r²SCAN+rVV10's_relaxation_energy_eV": 0.27, "change_in_a_larger_supercell_eV": -0.02}]}}}}, "HSE06": {"method": {"name": "HSE06 supercell at one k-point, with the atoms relaxed from where r²SCAN+rVV10 left them after a search in PBEsol, and corrected for its size, with r²SCAN+rVV10's changes of energy in a larger supercell of 144 atoms at four k-points", "program": "Our DFT code, after the semilocal runs in VASP 6.6.1, with our own scripts for the search, the relaxations and the size correction", "known_error": "As it's run here, against 33 measured levels of 4d and 5d metals on a site (21 in Si or Ge), this method was 0.12 eV off on average, or 10% of the gap (32% at worst), and mostly too high, where guessing mid-gap is 26% off. Any that it didn't find in the gap (6) count as at its edge. That passed our mark. The tests of the method as it's run here weren't blind: the calculation, and our rules for which values count, were refined after results on those cases had been seen, though nothing was fitted to them."}, "values": {"host_band_gap_eV": 1.64, "stable_charges": [0, -1, -2], "transition_levels": [{"charges": "0/-1", "above_valence_band_eV": 1.17, "below_conduction_band_eV": 0.47}, {"charges": "-1/-2", "above_valence_band_eV": 1.31, "below_conduction_band_eV": 0.33}], "capture_of_a_carrier": {"check_of_the_relaxation_energy": {"method": "r²SCAN+rVV10 in VASP, on its own structures, corrected for each cell's size", "in_the_first_supercell_at_one_k_point_eV": 0.4, "in_144_atoms_with_four_k_points_eV": 0.38}, "charge_before": -1, "captures": "hole", "zero_phonon_line_eV": 1.17, "relaxation_energy_eV": 0.46, "mean_phonon_energy_meV": 20, "huang_rhys_factor": 23.0, "classical_barrier_to_nonradiative_capture_eV": 0.27, "emission_peak_if_radiative_eV": 0.71, "emission_width_at_300_K_eV": 0.37}}}, "DD-RSH-CAM": {"method": {"name": "DD-RSH-CAM supercell at one k-point, with the atoms relaxed from where r²SCAN+rVV10 left them after a search in PBEsol, and corrected for its size, with r²SCAN+rVV10's changes of energy in a larger supercell of 144 atoms at four k-points", "program": "Our DFT code, after the semilocal runs in VASP 6.6.1, with our own scripts for the search, the relaxations and the size correction", "known_error": "As it's run here, against 31 measured levels of 4d and 5d metals on a site (21 in Si or Ge), this method was 0.17 eV off on average, or 13% of the gap (32% at worst), and mostly too high, where guessing mid-gap is 25% off. Any that it didn't find in the gap (6) count as at its edge. That passed our mark. It gave no value for 2 more. The tests of the method as it's run here weren't blind: the calculation, and our rules for which values count, were refined after results on those cases had been seen, though nothing was fitted to them."}, "values": {"host_band_gap_eV": 1.57, "stable_charges": [0, -1, -2], "transition_levels": [{"charges": "0/-1", "above_valence_band_eV": 1.19, "below_conduction_band_eV": 0.39}, {"charges": "-1/-2", "above_valence_band_eV": 1.36, "below_conduction_band_eV": 0.21}], "capture_of_a_carrier": {"check_of_the_relaxation_energy": {"method": "r²SCAN+rVV10 in VASP, on its own structures, corrected for each cell's size", "in_the_first_supercell_at_one_k_point_eV": 0.4, "in_144_atoms_with_four_k_points_eV": 0.38}, "charge_before": -1, "captures": "hole", "zero_phonon_line_eV": 1.19, "relaxation_energy_eV": 0.45, "mean_phonon_energy_meV": 20, "huang_rhys_factor": 21.8, "classical_barrier_to_nonradiative_capture_eV": 0.31, "emission_peak_if_radiative_eV": 0.74, "emission_width_at_300_K_eV": 0.37}}}}, "formation_energy_from_the_elements_in_mid_gap": {"about": "The guest comes from its element at 0 K, and any atom that it replaces returns to its own, so no compound limits their chemical potentials. The Fermi level is in the middle of HSE06's gap, and each method has its own lowest charge there. The elements have r²SCAN's structures and magnetic orders in each method, but for weak moments and moves worth under 0.05 eV, and any change that r²SCAN found in a larger supercell is added in each. Unless it's noted otherwise, the r²SCAN and rev-vdW-DF2 values are VASP's, shifted by our DFT code's difference from it on single points in r²SCAN. The HSE06 value comes from the same code and supercells as its levels, with no dispersion forces. The rev-vdW-DF2 value comes from single points in VASP on r²SCAN's structures and spins, at each charge within 0.5 eV of the lowest in r²SCAN. HSE06's and rev-vdW-DF2's formation energies haven't been checked against measurements. HSE06's value rests on elemental Ru, and a hybrid is poorly suited to a metal with partly filled d bands.", "r²SCAN+rVV10": {"program": "VASP, shifted towards our DFT code", "charge": 0, "energy_eV": 0.57}, "HSE06": {"program": "our DFT code", "charge": 0, "energy_eV": 0.06, "by_charge_with_fermi_level_at_valence_band_top_eV": {"0": 0.06, "−1": 1.22, "−2": 2.53}}, "rev-vdW-DF2": {"program": "VASP, shifted towards our DFT code", "charge": 0, "energy_eV": 1.08}, "agreement": {"on_the_sign": "too near zero to tell", "spread_eV": 1.02, "spread_as_percent_of_the_mean_size": 179}}, "explaining_quantities": {"about": "These are for the first supercell, and the charges that came out stable, except those whose energy is only an estimate. Each functional relaxes from the last one's structure, and stops once it's predicted to gain under 8 meV more (16 in r²SCAN, after its first step), so distances may be a few hundredths of an Å off its own minimum, or still the last one's. One k-point can split bonds that should be equal, by as much as 6% for a soft centre in a narrow gap, and so a splitting of that size doesn't show a real distortion. A guest's move off its site may be false too. Orbitals are Kohn–Sham ones at the supercell's one k-point, which misses the band edges, and count from that functional's own valence-band top with no correction for the cell's charge, so they aren't transition levels. The nearest atoms needn't all be bonded.", "host_band_edges_on_r²SCAN+rVV10's_structure_with_the_mean_potentials_aligned": {"r²SCAN+rVV10": {"valence_band_top_eV": 0.0, "conduction_band_bottom_eV": 1.24}, "HSE06": {"valence_band_top_eV": -0.19, "conduction_band_bottom_eV": 1.43}}, "host_static_permittivity_in_r²SCAN_principal_values": [16.8, 17.2, 20.9], "r²SCAN+rVV10": {"moments_and_shares": "within VASP's atomic spheres", "nearest_atoms_of_the_replaced_atom_Å": {"S": [2.44, 2.44, 2.45]}, "by_charge": {"0": {"nearest_atoms_Å": {"S": [2.37, 2.41, 2.42, 2.47], "Ge": [2.62, 2.62]}, "guest_off_its_site_Å": 0.91, "largest_move_of_a_host_atom_Å": 0.94, "the_cell's_moment_μB": 0, "highest_filled_orbital": {"eV": -0.2, "percent_on_the_guest": 7}, "lowest_empty_orbital": {"eV": 1.04, "percent_on_the_guest": 47}}, "-1": {"nearest_atoms_Å": {"S": [2.36, 2.44, 2.47, 2.53], "Ge": [2.49, 2.56]}, "guest_off_its_site_Å": 0.92, "largest_move_of_a_host_atom_Å": 0.92, "the_cell's_moment_μB": 1, "moment_on_the_guest_μB": 0.42, "highest_filled_orbital": {"eV": 0.44, "percent_on_the_guest": 35}, "lowest_empty_orbital": {"eV": 1.05, "percent_on_the_guest": 42}}, "-2": {"is_settled": false, "nearest_atoms_Å": {"S": [2.35, 2.48, 2.49, 2.63], "Ge": [2.41, 2.46]}, "guest_off_its_site_Å": 0.95, "largest_move_of_a_host_atom_Å": 0.93, "the_cell's_moment_μB": 0, "highest_filled_orbital": {"eV": 0.61, "percent_on_the_guest": 37}, "lowest_empty_orbital": {"eV": 1.31, "percent_on_the_guest": 28}}}}, "HSE06": {"moments_and_shares": "Hirshfeld's and Voronoi's, in our DFT code", "nearest_atoms_of_the_replaced_atom_Å": {"S": [2.43, 2.44, 2.44]}, "by_charge": {"0": {"nearest_atoms_Å": {"S": [2.36, 2.39, 2.39, 2.45], "Ge": [2.62, 2.63]}, "guest_off_its_site_Å": 0.94, "largest_move_of_a_host_atom_Å": 0.96, "the_cell's_moment_μB": 0, "highest_filled_orbital": {"eV": -0.21, "percent_on_the_guest": 2}, "lowest_empty_orbital": {"eV": 1.65, "percent_on_the_guest": 24}}, "-1": {"nearest_atoms_Å": {"S": [2.36, 2.41, 2.45, 2.51], "Ge": [2.5, 2.57]}, "guest_off_its_site_Å": 0.92, "largest_move_of_a_host_atom_Å": 0.94, "the_cell's_moment_μB": 1, "moment_on_the_guest_μB": 0.41, "highest_filled_orbital": {"eV": 0.51, "percent_on_the_guest": 22}, "lowest_empty_orbital": {"eV": 1.59, "percent_on_the_guest": 20}}, "-2": {"nearest_atoms_Å": {"S": [2.36, 2.45, 2.47, 2.62], "Ge": [2.4, 2.47]}, "guest_off_its_site_Å": 0.95, "largest_move_of_a_host_atom_Å": 0.94, "the_cell's_moment_μB": 0, "highest_filled_orbital": {"eV": 0.65, "percent_on_the_guest": 23}, "lowest_empty_orbital": {"eV": 1.78, "percent_on_the_guest": 4}}}}, "DD-RSH-CAM": {"moments_and_shares": "Hirshfeld's and Voronoi's, in our DFT code", "nearest_atoms_of_the_replaced_atom_Å": {"S": [2.44, 2.44, 2.45]}, "by_charge": {"0": {"nearest_atoms_Å": {"S": [2.37, 2.39, 2.39, 2.46], "Ge": [2.65, 2.66]}, "guest_off_its_site_Å": 0.92, "largest_move_of_a_host_atom_Å": 0.95, "the_cell's_moment_μB": 0, "highest_filled_orbital": {"eV": -0.21, "percent_on_the_guest": 1}, "lowest_empty_orbital": {"eV": 1.68, "percent_on_the_guest": 14}}, "-1": {"nearest_atoms_Å": {"S": [2.36, 2.41, 2.46, 2.51], "Ge": [2.52, 2.59]}, "guest_off_its_site_Å": 0.91, "largest_move_of_a_host_atom_Å": 0.93, "the_cell's_moment_μB": 1, "moment_on_the_guest_μB": 0.48, "highest_filled_orbital": {"eV": 0.47, "percent_on_the_guest": 22}, "lowest_empty_orbital": {"eV": 1.64, "percent_on_the_guest": 12}}, "-2": {"nearest_atoms_Å": {"S": [2.36, 2.44, 2.47, 2.61], "Ge": [2.41, 2.49]}, "guest_off_its_site_Å": 0.94, "largest_move_of_a_host_atom_Å": 0.94, "the_cell's_moment_μB": 0, "highest_filled_orbital": {"eV": 0.65, "percent_on_the_guest": 22}, "lowest_empty_orbital": {"eV": 1.75, "percent_on_the_guest": 3}}}}}, "structure": {"host": {"relaxed_in": "r²SCAN+rVV10", "relaxed_by": "our DFT code", "cell": {"a": 5.773, "b": 5.773, "c": 11.269, "alpha": 101.96, "beta": 101.63, "gamma": 101.46}, "sites": [["Ge", "2i", 0.1141, 0.2519, 0.1172], ["Ge", "2i", 0.2436, 0.6238, 0.6297], ["Ge", "2i", 0.2426, 0.8629, 0.371], ["Ge", "2i", 0.3783, 0.2491, 0.8775], ["Se", "2i", 0.299, 0.2985, 0.3499], ["S", "2i", 0.1939, 0.2135, 0.657], ["S", "2i", 0.2077, 0.6946, 0.1495], ["S", "2i", 0.2966, 0.8087, 0.8512]], "starting_structure": "an ordered model of a disordered alloy, made by putting other elements into a structure from the Materials Project or the Crystallography Open Database and relaxing it with the learned potential PET-OMat"}, "defect_in_r²SCAN+rVV10": {"supercell_vectors_Å": [[2.353, -11.303, 0.0], [-11.546, -0.059, -0.001], [-3.515, 2.827, -10.665]], "the_16_nearest_atoms_from_the_guest_by_charge_Å": {"0": [["S", 1.14, -0.95, 1.85], ["S", 2.17, 0.56, -0.9], ["S", -0.05, -2.24, -0.92], ["S", -0.71, 0.59, -2.29], ["Ge", -2.17, -0.29, 1.44], ["Ge", -0.17, 2.15, 1.48], ["Ge", -2.41, -2.64, -0.73], ["Ge", 2.11, 2.96, -0.71], ["S", -2.48, 2.01, 2.01], ["Ge", 3.56, -0.47, 1.55], ["Ge", 1.22, -3.44, 1.59], ["S", -3.77, 0.67, -1.1], ["S", -1.43, 3.57, -1.07], ["Ge", 2.46, 0.3, -3.34], ["Ge", 0.23, -2.5, -3.36], ["S", 0.52, 1.84, 3.8]], "-1": [["S", 1.09, -0.97, 1.86], ["S", -0.12, -2.26, -0.92], ["S", -0.71, 0.59, -2.29], ["Ge", -2.17, -0.29, 1.18], ["S", 2.26, 0.59, -0.98], ["Ge", -0.23, 2.09, 1.46], ["Ge", 2.11, 2.94, -0.71], ["Ge", -2.47, -2.66, -0.69], ["S", -2.55, 2.02, 1.97], ["Ge", 3.54, -0.56, 1.68], ["Ge", 1.13, -3.45, 1.63], ["S", -1.46, 3.56, -1.07], ["S", -3.8, 0.67, -1.08], ["Ge", 0.16, -2.49, -3.35], ["Ge", 2.49, 0.33, -3.37], ["Ge", 3.2, -2.61, -0.81]], "-2, not settled": [["S", 1.06, -1.0, 1.84], ["Ge", -2.16, -0.4, 0.99], ["Ge", -0.31, 1.98, 1.43], ["S", -0.19, -2.29, -0.93], ["S", -0.7, 0.57, -2.32], ["S", 2.33, 0.55, -1.08], ["Ge", 2.11, 2.87, -0.75], ["Ge", -2.57, -2.7, -0.73], ["S", -2.61, 1.99, 1.93], ["Ge", 1.08, -3.47, 1.61], ["Ge", 3.55, -0.64, 1.71], ["S", -1.48, 3.55, -1.1], ["S", -3.82, 0.67, -1.14], ["Ge", 0.1, -2.49, -3.33], ["S", 0.41, 1.76, 3.78], ["Ge", 3.16, -2.63, -0.83]]}}}, "notes": {"on all the methods": ["Charges from +2 to −2 were calculated, in a supercell of 64 atoms whose images lie 11.5 Å apart. There, at one mean-value k-point, away from Γ, VASP relaxed 143 defect structures with PBEsol, and then, with r²SCAN+rVV10, the best at each charge that the defect held. A relaxation stops, often at its first step in the second functional, once it is predicted to gain under 4 meV more in the first or 8 meV in the second (16 after its first step), and that gain is counted. One that runs out of steps may have up to 50 meV left. The size correction (after Kumagai and Oba) uses a static permittivity of 17 to 21 by axis. Of the structures in PBEsol, 36 began from random distortions on the reported site, at charges of 0, −1 and −2. Where PBEsol left other forms near the best there, the lowest few were relaxed in r²SCAN+rVV10 too. Last, four in PBEsol began from the best structure of a nearby charge. That stage found no clearly lower state that is counted. Each of three sites of Ge had its own search through the charges. The numbers here are for the site Ge4, on which the defect costs least in r²SCAN+rVV10, to within 0.1 eV, in mid-gap. Of the four sites that Ge has, only three were calculated.", "The levels on the other sites are only for information, and are from r²SCAN+rVV10's energies in the first supercell, counted from HSE06's valence-band top. On Ge1 it costs 0.02 eV less in mid-gap, and has (0/−1) at 1.00 eV; (−1/−2) at 1.19 eV.", "An electron that might trap itself beside it wasn't sought.", "Only the nearest neighbours are listed, so longer bonds may be left out.", "An element's sites are numbered in the order in which the structure lists them.", "Every value leaves out spin–orbit coupling, which in r²SCAN+rVV10 hardly changes the host's gap.", "The host was relaxed with its symmetry kept. On a coarser k-mesh that both codes took, VASP's gap with the supercell's PAW files differs from our DFT code's in HSE06 by +0.005 eV (+0.3%), and in DD-RSH-CAM by +0.045 eV (+2.9%). The conduction-band bottom is set by our DFT code's gap, so depths below it from VASP's cells would change by as much against VASP's own.", "DD-RSH-CAM's share of exact exchange comes from the electronic permittivity in r²SCAN, and wasn't made self-consistent. Fitted to the screening in the random-phase approximation on r²SCAN's bands, its inverse range is 1.26 Å⁻¹.", "The search can still miss a lower structure. In 91 settled defects of a random sample, twelve further random starting structures at each charge that they held lowered the least energy at some Fermi level by over 0.1 eV in 11, in r²SCAN's first supercell. The median of those falls was 0.4 eV (17% of the gap), and the largest 1.9 eV. Counting unstable charges too, 27 of 424 states fell by over 0.1 eV. This record's values include no such further random structures.", "To scale any error here, 0.1 eV is 6.2% of this crystal's gap in HSE06. The tests and other runs of ours that the methods' notes cite mostly used earlier builds of the programs."], "on r²SCAN+rVV10": ["Aligned by the mean electrostatic potential, HSE06's valence-band top lies 0.19 eV below r²SCAN+rVV10's, and its conduction-band bottom 0.19 eV above r²SCAN+rVV10's, whose gap is 1.24 eV with the supercell's settings. Unless it is said below, a deep level stays put while those edges move, so its depth changes by that edge's shift.", "With r²SCAN+rVV10, VASP also relaxed the states that are stable or nearly so in a larger supercell, of 144 atoms whose images lie 15.3 Å apart, and corrected them likewise. That changed their energies by 0.00 eV at 0, −0.02 eV at −1 and −0.05 eV at −2. In that cell they and the perfect crystal were last relaxed with four k-points in place of one, which by itself changed their energies by up to 0.07 eV. The results include those changes, while the structures and the relaxation that follows a capture are the first cell's. Any other charge takes the change of the nearest one that was repeated. Counting from the valence-band top, the first cell alone gave (0/−1) at 1.04 eV; (−1/−2) at 1.22 eV.", "At a charge of 0, it has 4 S at 2.37 to 2.47 Å and 2 Ge at 2.62 Å, where Ge had 3 S at 2.44 Å, and lies 0.9 Å off the site, and one S atom has moved 0.9 Å towards the defect's site. At a charge of −1, with one unpaired electron and 51% of the atoms' spin on one Ru, it has 4 S at 2.36 to 2.53 Å and 2 Ge at 2.49 to 2.56 Å, where Ge had 3 S at 2.44 Å, and lies 0.9 Å off the site, and one S atom has moved 0.9 Å towards the defect's site. At a charge of −2, it has 4 S at 2.35 to 2.63 Å and 2 Ge at 2.41 to 2.46 Å, where Ge had 3 S at 2.44 Å, and lies 0.9 Å off the site, and one S atom has moved 0.9 Å towards the defect's site.", "At a charge of −1 the defect can capture a hole from the valence-band top, which frees 1.01 eV. The atoms then move, by 5.2 amu^½ Å in mass-weighted distance, and give 0.40 eV to phonons, so the emission peaks at 0.61 eV. Of that relaxation, 0.05 eV is the correction for the cell's size, mostly for the ions' polarisation beyond it. The motion and its forces are only those within the cell. By the forces that set off that motion, the phonons' mean energy is 20 meV, and so the Huang–Rhys factor is 20. That makes the band 0.21 eV wide at half its height in the cold, and 0.35 eV at 300 K. The two states' parabolas cross 0.23 eV up, which is the classical barrier to capture without light. Any error in HSE06's gap passes into these energies. Stiff modes rule the phonons' mean energy, so the Huang–Rhys factor is a lower bound. This isn't the light of a transition within Ru's own d or f shells, which wasn't calculated. In our tests of an earlier version of this method in GaN, emission peaks were 0.15 to 0.9 eV too low, or 4 to 26% of its gap.", "Where Ru has a partly filled d or f shell, its levels are less sure, since r²SCAN misplaces such a shell. The spin isn't settled, since in the first supercell, with two unpaired electrons the charge of −2 lies only about 0.09 eV higher than with none.", "The charge −1 is stable by only 0.09 eV, which is within this method's error, so it may not be stable at all.", "The formation energies count from the elements at 0 K, and not from a real growth, since a compound that limits that is held out so that predictions can be checked on it. So they don't tell how readily the defect forms, and may be below zero."], "on HSE06": ["Our DFT code then relaxed the perfect cell and five of the defect's structures in HSE06, on the same lattice but without dispersion forces. The perfect cell's atoms moved by up to 0.02 Å, which gained 0.02 eV, and the defect's structures were given the same moves beforehand. The valence-band top and the gap of 1.64 eV are HSE06's by our DFT code for the crystal's own cell, whose atoms were relaxed likewise, but on a k-mesh and with its symmetry kept. That widened the gap by 0.02 eV.", "At each structure's end our DFT code searched for a lower electronic state, with the net spin free. The atoms were held in that search, so it can miss a state that is lower only once they have moved. For the states that count it found none more than 0.03 eV lower.", "With r²SCAN+rVV10, VASP also relaxed the states that are stable or nearly so in a larger supercell, of 144 atoms whose images lie 15.3 Å apart, and corrected them likewise. That changed their energies by 0.00 eV at 0, −0.02 eV at −1 and −0.05 eV at −2. In that cell they and the perfect crystal were last relaxed with four k-points in place of one, which by itself changed their energies by up to 0.07 eV. HSE06 wasn't run in that cell, and its energies at those charges are given the same changes. Any other charge takes the change of the nearest one that was repeated.", "As the Fermi level rises through the gap, the defect's charge goes from 0 to −1, then −2. (0/−1) lies 1.17 eV above the valence-band top and 0.47 eV below the conduction-band bottom. (−1/−2) lies 1.31 eV above the valence-band top and 0.33 eV below the conduction-band bottom. No positive state was found to be stable in the gap.", "Counting from the valence-band top, the study from r²SCAN+rVV10's energies, in HSE06's gap of 1.62 eV on r²SCAN's structure, has (0/−1) at 1.01 eV; (−1/−2) at 1.20 eV.", "At a charge of 0, it has 4 S at 2.36 to 2.45 Å and 2 Ge at 2.63 Å, where Ge had 3 S at 2.43 Å, and lies 0.9 Å off the site, and one S atom has moved 1.0 Å towards the defect's site. At a charge of −1, with one unpaired electron and 61% of the atoms' spin on one Ru and one Ge, it has 4 S at 2.36 to 2.51 Å and 2 Ge at 2.50 to 2.57 Å, where Ge had 3 S at 2.43 Å, and lies 0.9 Å off the site, and one S atom has moved 0.9 Å towards the defect's site. At a charge of −2, it has 4 S at 2.36 to 2.62 Å and 2 Ge at 2.40 to 2.47 Å, where Ge had 3 S at 2.43 Å, and lies 0.9 Å off the site, and one S atom has moved 0.9 Å towards the defect's site.", "The defect's own relaxation in HSE06 gained 0.03 eV at +1, 0.02 eV at 0, 0.03 eV at −1 and 0.03 eV at −2.", "At a charge of −1 the defect can capture a hole from the valence-band top, which frees 1.17 eV. The atoms then move, by 5.3 amu^½ Å in mass-weighted distance, and give 0.46 eV to phonons, so the emission peaks at 0.71 eV. Of that relaxation, 0.06 eV is the correction for the cell's size, mostly for the ions' polarisation beyond it. The motion and its forces are only those within the cell. By the forces that set off that motion, the phonons' mean energy is 20 meV, and so the Huang–Rhys factor is 23. That makes the band 0.23 eV wide at half its height in the cold, and 0.37 eV at 300 K. The two states' parabolas cross 0.27 eV up, which is the classical barrier to capture without light. Any error in HSE06's gap passes into these energies. Stiff modes rule the phonons' mean energy, so the Huang–Rhys factor is a lower bound. This isn't the light of a transition within Ru's own d or f shells, which wasn't calculated. This hybrid's light, as it's calculated here, wasn't checked against measurement.", "Where Ru has a partly filled d or f shell, its levels are less sure, since its starting structures and spins come from semilocal functionals, and a hybrid too can misplace such a shell.", "The charge −1 is stable by only 0.07 eV, which is within this method's error, so it may not be stable at all."], "on DD-RSH-CAM": ["Our DFT code then relaxed the perfect cell and five of the defect's structures in DD-RSH-CAM, on the same lattice but without dispersion forces. The perfect cell's atoms moved by up to 0.01 Å, which gained 0.01 eV, and the defect's structures were given the same moves beforehand. The valence-band top and the gap of 1.57 eV are DD-RSH-CAM's by our DFT code for the crystal's own cell, whose atoms were relaxed likewise, but on a k-mesh and with its symmetry kept. That widened the gap by 0.01 eV. DD-RSH-CAM's share of exact exchange falls from 100% at short range to 9% at long range, which is the inverse of the crystal's electronic permittivity, and is half way between at 0.4 Å.", "At each structure's end our DFT code searched for a lower electronic state, with the net spin free. The atoms were held in that search, so it can miss a state that is lower only once they have moved. For the states that count it found none more than 0.03 eV lower.", "With r²SCAN+rVV10, VASP also relaxed the states that are stable or nearly so in a larger supercell, of 144 atoms whose images lie 15.3 Å apart, and corrected them likewise. That changed their energies by 0.00 eV at 0, −0.02 eV at −1 and −0.05 eV at −2. In that cell they and the perfect crystal were last relaxed with four k-points in place of one, which by itself changed their energies by up to 0.07 eV. DD-RSH-CAM wasn't run in that cell, and its energies at those charges are given the same changes. Any other charge takes the change of the nearest one that was repeated.", "As the Fermi level rises through the gap, the defect's charge goes from 0 to −1, then −2. (0/−1) lies 1.19 eV above the valence-band top and 0.39 eV below the conduction-band bottom. (−1/−2) lies 1.36 eV above the valence-band top and 0.21 eV below the conduction-band bottom. No positive state was found to be stable in the gap.", "Counting from the valence-band top, the study from r²SCAN+rVV10's energies, in HSE06's gap of 1.6 eV, has (0/−1) at 1.01 eV; (−1/−2) at 1.20 eV. That puts (0/−1) 0.60 eV and (−1/−2) 0.41 eV below HSE06's conduction-band bottom.", "At a charge of 0, it has 4 S at 2.37 to 2.46 Å and 2 Ge at 2.66 Å, where Ge had 3 S at 2.44 Å, and lies 0.9 Å off the site, and one S atom has moved 0.9 Å towards the defect's site. At a charge of −1, with one unpaired electron and 47% of the atoms' spin on one Ru, it has 4 S at 2.36 to 2.51 Å and 2 Ge at 2.52 to 2.59 Å, where Ge had 3 S at 2.44 Å, and lies 0.9 Å off the site, and one S atom has moved 0.9 Å towards the defect's site. At a charge of −2, it has 4 S at 2.36 to 2.61 Å and 2 Ge at 2.41 to 2.49 Å, where Ge had 3 S at 2.44 Å, and lies 0.9 Å off the site, and one S atom has moved 0.9 Å towards the defect's site.", "The defect's own relaxation in DD-RSH-CAM gained 0.03 eV at +1, 0.03 eV at 0, 0.03 eV at −1 and 0.04 eV at −2.", "At a charge of −1 the defect can capture a hole from the valence-band top, which frees 1.19 eV. The atoms then move, by 5.2 amu^½ Å in mass-weighted distance, and give 0.45 eV to phonons, so the emission peaks at 0.74 eV. Of that relaxation, 0.06 eV is the correction for the cell's size, mostly for the ions' polarisation beyond it. The motion and its forces are only those within the cell. By the forces that set off that motion, the phonons' mean energy is 20 meV, and so the Huang–Rhys factor is 22. That makes the band 0.22 eV wide at half its height in the cold, and 0.37 eV at 300 K. The two states' parabolas cross 0.31 eV up, which is the classical barrier to capture without light. Any error in DD-RSH-CAM's gap passes into these energies. Stiff modes rule the phonons' mean energy, so the Huang–Rhys factor is a lower bound. This isn't the light of a transition within Ru's own d or f shells, which wasn't calculated. This hybrid's light, as it's calculated here, wasn't checked against measurement.", "Where Ru has a partly filled d or f shell, its levels are less sure, since its starting structures and spins come from semilocal functionals, and a hybrid too can misplace such a shell. That near the conduction-band bottom, and at so high a charge, (−1/−2) may not lie in the gap at all, given the error of the correction for the cell's size.", "The charge −1 is stable by only 0.09 eV, which is within this method's error, so it may not be stable at all."]}, "run_times": ["HSE06 single point, with a search for lower states, in our DFT code, 2 runs (64 atoms): 260 to 770 s each on 8 vCPUs (Intel Xeon).", "HSE06 relaxation, with a search for lower states, in our DFT code, 6 runs (64 atoms): 331 to 1,131 s each on 8 vCPUs (AMD EPYC, Intel Xeon).", "HSE06 band edges of the host in our DFT code, 2 runs (16 atoms): 30 to 55 s each on 16 vCPUs (AMD EPYC).", "HSE06 relaxation of the host's own cell in our DFT code (16 atoms): 64 s on 8 vCPUs (Intel Xeon).", "DD-RSH-CAM single point, with a search for lower states, in our DFT code, 2 runs (64 atoms): 148 to 737 s each on 8 vCPUs (AMD EPYC, Intel Xeon).", "DD-RSH-CAM relaxation, with a search for lower states, in our DFT code, 6 runs (64 atoms): 250 to 3,023 s each on 8 vCPUs (AMD EPYC, Intel Xeon).", "DD-RSH-CAM band edges of the host in our DFT code, 2 runs (16 atoms): 67 to 84 s each on 16 vCPUs (Intel Xeon).", "DD-RSH-CAM relaxation of the host's own cell in our DFT code (16 atoms): 215 s on 8 vCPUs (Intel Xeon).", "HSE06 single point of a reference in our DFT code, 2 runs (2 atoms): 18 to 35 s each on 8 vCPUs (AMD EPYC).", "r²SCAN+rVV10 single point, with a search for lower states, in our DFT code, 4 runs (64 atoms): 70 to 220 s each on 8 vCPUs (AMD EPYC, Intel Xeon).", "r²SCAN+rVV10 single point of a reference in our DFT code, 2 runs (2 atoms): 3 to 4 s each on 8 vCPUs (AMD EPYC).", "G₀W₀ of the host in our DFT code (16 atoms): 107 s on 16 vCPUs (Intel Xeon).", "G₀W₀ of a doped supercell in our DFT code, 2 runs (64 atoms): 146 to 334 s each on 16 vCPUs (Intel Xeon)."]}